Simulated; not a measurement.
{"formula": "BaRhBiSb", "space_group": "Cmcm", "property": "orbital make-up of the electronic states", "method": {"name": "r²SCAN+rVV10, with Löwdin's projections of the states", "program": "our DFT code", "known_error": "In our tests on 61 crystals, our DFT code and VASP agreed within 0.05 eV on a centre and 1 point on a share nine times in ten, but another choice of orbitals often changes a share by 10 to 60% of itself, and typically moves a centre by 0.1 eV, or by 0.3 for an early metal's d and 0.7 for a metal's p."}, "notes": ["Our DFT code projects the states on free atoms' orbitals, made orthogonal by Löwdin's method, and our own script averages over energy, so counts and shares are approximate.", "A shell's centre is the mean energy of the middle 80% of its filled states, over all its element's atoms, and its marks are the means around their 10% and 90% points. Its count includes its share of the bonds, so a formally empty shell has one too.", "Energies are from the Fermi level, and states are counted down to −12 eV, or −17 for Ba 5p, Bi 6s, Bi 6p, Sb 5s and Sb 5p. A shell may have gaps between its marks, so its centre is a mean and needn't be a level. Weight in a distant band can pull a mark far out, and the centre too.", "Densities of states are of both spins, and are converged to about 5%, except beside narrow peaks and in dips. Those at the Fermi level are averaged over about 0.1 eV, so beside a steep edge they take in its tail.", "The rest of the states lies in shells that aren't named, such as most elements' outer s, or in no orbital, as between the atoms. Most metals' empty p shells aren't projected on, so their neighbours' counts and shares take in part of that weight.", "The empty d shell of Ba is projected on for the shares, and not for the counts.", "The d shell of Ba is wide enough to take in part of the neighbours' states, so its weight at the Fermi level can be too high.", "These states are calculated without spin–orbit coupling, which would split Ba 5p, Bi 6p and Sb 5p."], "structure": {"cell": {"a": 4.87, "b": 18.944, "c": 4.887}, "sites": [["Ba", "4c", 0, 0.1098, 0.25], ["Rh", "4c", 0, 0.3059, 0.25], ["Bi", "4c", 0, 0.4486, 0.25], ["Sb", "4c", 0, 0.7494, 0.25]], "relaxed_in": "r²SCAN+rVV10", "starting_structure": "a calculated one from the Open Quantum Materials Database"}, "values": {"filled_shells": {"Ba 5p": {"electrons_per_atom": 6.0, "centre_eV": -13.72, "lower_mark_eV": -13.9, "upper_mark_eV": -13.0}, "Rh 4d": {"electrons_per_atom": 8.6, "centre_eV": -2.47, "lower_mark_eV": -4.2, "upper_mark_eV": -1.0}, "Bi 6s": {"electrons_per_atom": 1.8, "centre_eV": -10.89, "lower_mark_eV": -12.4, "upper_mark_eV": -7.5}, "Bi 6p": {"electrons_per_atom": 3.8, "centre_eV": -2.5, "lower_mark_eV": -5.3, "upper_mark_eV": -0.7}, "Sb 5s": {"electrons_per_atom": 1.6, "centre_eV": -9.82, "lower_mark_eV": -11.0, "upper_mark_eV": -5.8}, "Sb 5p": {"electrons_per_atom": 3.6, "centre_eV": -3.31, "lower_mark_eV": -5.8, "upper_mark_eV": -0.8}}, "states_at_the_fermi_level_per_eV_per_atom": 0.36, "mean_states_per_eV_per_atom_in_ranges_from_the_fermi_level": {"−1.5 to 0 eV": 0.67, "−0.3 to 0 eV": 0.37, "0 to 0.3 eV": 0.42, "0 to 1.5 eV": 0.44}, "shares_at_the_fermi_level_percent": {"Rh 4d": 30, "Bi 6p": 23, "Sb 5p": 20, "Ba 5d": 17, "Sb 5s": 3, "Bi 6s": 1, "the rest": 5}, "states_at_the_fermi_level_per_eV_per_atom_of_its_element": {"Ba 5d": 0.24, "Rh 4d": 0.43, "Bi 6s": 0.016, "Bi 6p": 0.33, "Sb 5s": 0.044, "Sb 5p": 0.29}}, "ground_state": {"method": "r²SCAN+rVV10", "program": "our DFT code", "energy_above_hull_meV_per_atom": 5, "magnetic_order": "none"}, "notes_on_the_results": {"notes": ["Within 1.5 eV of the Fermi level the density of states, per eV and atom and averaged over about 0.1 eV, is highest (0.95) at the lower end of that range. Within 1.5 eV of the Fermi level it is lowest (0.36) at the Fermi level."]}, "run_times": {"this_property": ["Our DFT code, r²SCAN+rVV10 single point with density of states, 2 runs (8 atoms, 448 k-points, 14×14×14 k-mesh for the density of states): 50 to 55 s each on 16 vCPUs (AMD EPYC).", "Of these, the runs added for the analysis of the shells (methods run: r²SCAN+rVV10) used 15 vCPU-minutes.", "Of these, the runs added for the analysis of the Fermi level (methods run: r²SCAN+rVV10) used 13 vCPU-minutes.", "A calculation may also rest on runs that weren't added for it."]}}